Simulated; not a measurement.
{"formula": "MgUB2O7", "space_group": "Pbcm", "property": "orbital make-up of the electronic states", "method": {"name": "r²SCAN, with Löwdin's projections of the states", "program": "our DFT code", "known_error": "In our tests on 61 crystals, our DFT code and VASP agreed within 0.05 eV on a centre and 1 point on a share nine times in ten, but another choice of orbitals often changes a share by 10 to 60% of itself, and typically moves a centre by 0.1 eV, or by 0.3 for an early metal's d and 0.7 for a metal's p."}, "notes": ["Our DFT code projects the states on free atoms' orbitals, made orthogonal by Löwdin's method, and our own script averages over energy, so counts and shares are approximate.", "A shell's centre is the mean energy of the middle 80% of its filled states, over all its element's atoms, and its marks are the means around their 10% and 90% points. Its count includes its share of the bonds, so a formally empty shell has one too.", "What a shell has below the lowest energy that is counted, as in the 2s bands of N, O and F, is left out, so its count can be short.", "Energies are from the valence-band top, and states are counted down to −12 eV. A shell may have gaps between its marks, so its centre is a mean and needn't be a level. Weight in a distant band can pull a mark far out, and the centre too.", "In reality the 5f states of U are much changed by spin–orbit coupling and by correlation, which are left out, so their figures are only a rough guide.", "The shares of the highest filled and the lowest empty state are means over any states that are degenerate with them. Those within 0.3 eV can differ, since a flatter band nearby can outweigh that state.", "The rest of the states lies in shells that aren't named, such as most elements' outer s, or in no orbital, as between the atoms. Most metals' empty p shells aren't projected on, so their neighbours' counts and shares take in part of that weight.", "The d shell of U is wide enough to take in part of the neighbours' states, so its weight in the filled states can be too high.", "The remaining notes are on the crystal's structure and ground state.", "Where empty 5f levels set the gap, that in r²SCAN can be far narrower than a hybrid functional's, and we haven't tested it against measurement.", "With spin–orbit coupling a gap in r²SCAN is usually too narrow, so it needn't be nearer the real one than the gap without."], "caution": "The crystal's structure or ground state is in some doubt; see the notes after the results.", "values": {"filled_shells": {"U 6d": {"electrons_per_atom": 1.6, "centre_eV": -3.19, "lower_mark_eV": -5.1, "upper_mark_eV": -1.7}, "U 5f": {"electrons_per_atom": 2.5, "centre_eV": -1.68, "lower_mark_eV": -3.3, "upper_mark_eV": -0.5}, "B 2p": {"electrons_per_atom": 1.0, "centre_eV": -4.11, "lower_mark_eV": -6.9, "upper_mark_eV": -1.9}, "O 2p": {"electrons_per_atom": 4.8, "centre_eV": -2.47, "lower_mark_eV": -5.6, "upper_mark_eV": -0.5}}, "shares_within_0.3_eV_of_the_valence_band_top_percent": {"O 2p": 87, "U 5f": 8, "the rest": 5}, "shares_within_0.3_eV_of_the_conduction_band_bottom_percent": {"U 5f": 95, "O 2p": 4, "the rest": 1}, "shares_of_the_highest_filled_state_percent": {"O 2p": 79, "U 5f": 15, "the rest": 5}, "shares_of_the_lowest_empty_state_percent": {"U 5f": 98, "O 2p": 1}}, "structure": {"cell": {"a": 7.345, "b": 9.777, "c": 7.888}, "sites": [["Mg", "4d", 0.2347, 0.0485, 0.25], ["U", "4d", 0.2233, 0.4478, 0.25], ["B", "4d", 0.129, 0.7419, 0.25], ["B", "4d", 0.4686, 0.7879, 0.25], ["O", "4d", 0.0189, 0.6317, 0.25], ["O", "4d", 0.0756, 0.8729, 0.25], ["O", "4d", 0.3157, 0.7024, 0.25], ["O", "4d", 0.3613, 0.2331, 0.25], ["O", "4d", 0.4567, 0.9265, 0.25], ["O", "8e", 0.2266, 0.0498, 0.5207]], "relaxed_in": "r²SCAN", "starting_structure": "a measured one from the Crystallography Open Database"}, "ground_state": {"method": "r²SCAN", "program": "our DFT code", "energy_above_hull_meV_per_atom": 0, "magnetic_order": "none"}, "notes_on_the_results": {"notes": ["The remaining notes are on the crystal's structure and ground state.", "The ground state's band edges weren't searched for again with spin–orbit coupling, so its gap with that may be too wide."]}, "run_times": {"this_property": ["Our DFT code, r²SCAN single point with density of states (44 atoms, 48 k-points, 336-point k-mesh for the density of states): 1.9 min on 16 vCPUs (AMD EPYC)."]}}